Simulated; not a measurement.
{"formula": "LaYFe2Si4", "space_group": "Pm", "property": "plasma frequency and Fermi velocity", "method": {"name": "r²SCAN", "program": "The DFT code and BoltzTraP2 26.3.1", "known_error": "In our tests on 28 metals, its plasma frequencies missed the measured ones by 13% in the median and were mostly too high, most of all in the magnets Fe and FeSn, at 1.7 and 2.6 times the measured."}, "notes": ["BoltzTraP2 interpolated the bands from 2818 irreducible k-points. The sums over the Fermi surface are at 300 K, without spin–orbit coupling, averaged over magnetic domains. The plasma frequency is Drude's, unscreened. All electrons are taken to have one mean free path λ, which isn't calculated. Correlations that make electrons heavier are left out.", "These are the figures of the magnetic order that is given, and can change much with that order.", "The remaining notes are on the crystal's structure and ground state.", "r²SCAN puts the magnetic metals Cr, Fe and Co too low in energy beside many of their compounds, so one that has been made can seem unstable, most of all where that element is among its competing phases.", "r²SCAN can give a metal moments that are too large, or that the real one lacks, and can choose the wrong order."], "caution": "The crystal's structure or ground state is in some doubt; see the notes after the results.", "structure": {"cell": {"a": 4.348, "b": 4.032, "c": 8.179, "beta": 103.8}, "sites": [["La", "1a", 0, 0, 0], ["Y", "1b", 0.2153, 0.5, 0.4158], ["Fe", "1a", 0.7187, 0, 0.5887], ["Fe", "1b", 0.4843, 0.5, 0.8169], ["Si", "1a", 0.2789, 0, 0.6953], ["Si", "1a", 0.6506, 0, 0.3046], ["Si", "1b", 0.566, 0.5, 0.1175], ["Si", "1b", 0.9221, 0.5, 0.7032]], "relaxed_in": "r²SCAN", "starting_structure": "a calculated one from the Open Quantum Materials Database"}, "values": {"plasma_frequency_eV": 2.02, "rms_fermi_velocity_1e5_m_per_s": 2.63, "resistivity_times_mean_free_path_1e-16_ohm_m2": 34.2, "lowest_plasma_frequency_eV": 1.64, "highest_plasma_frequency_eV": 2.38, "resistivity_times_mean_free_path_along_best_axis_1e-16_ohm_m2": 24.7, "resistivity_times_mean_free_path_along_worst_axis_1e-16_ohm_m2": 51.3}, "ground_state": {"method": "r²SCAN", "program": "dft", "energy_above_hull_meV_per_atom": 37, "magnetic_order": "antiferromagnetic"}, "notes_on_the_results": {"notes": ["The plasma frequency is 2.38 eV at 4° from a, 1.97 at 4° from the normal to the ab plane and 1.64 along b, with a root mean square of 2.02. On their own k-mesh, these sums have 0.39 states per eV and atom at the Fermi level.", "The resistivity times λ is 24.7 × 10⁻¹⁶ Ω m² along a, 36.0 normal to the ab plane and 51.3 along b, with a harmonic mean of 34.2.", "The remaining notes are on the crystal's structure and ground state.", "In its magnetic order, a distortion strains the crystal by up to 0.3% and shifts atoms by up to 0.04 Å, which is averaged out in the structure that is given."]}, "run_times": {"this_property": ["r²SCAN single point with band energies, 12 runs (16 atoms, 360 k-points, spin-polarised): from 2.9 min (bands at 320 k-points) to 5.0 min (bands at 563 k-points) on 16 vCPUs (AMD EPYC), summing to 44 min.", "BoltzTraP2, band interpolation and Boltzmann transport, 4 runs (16 atoms, 14 bands): from 4 s (133 irreducible k-points) to 50 s (2,818 irreducible k-points) on 4 vCPUs (AMD EPYC), summing to 66 s.", "Together these used 12 vCPU-hours."]}}